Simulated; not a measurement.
{"formula": "ScCoRuSn", "space_group": "F-43m", "property": "orbital make-up of the electronic states", "method": {"name": "r²SCAN, with Löwdin's projections of the states", "program": "our DFT code", "known_error": "In our tests on 61 crystals, our DFT code and VASP agreed within 0.05 eV on a centre and 1 point on a share nine times in ten, but another choice of orbitals often changes a share by 10 to 60% of itself, and typically moves a centre by 0.1 eV, or by 0.3 for an early metal's d and 0.7 for a metal's p."}, "notes": ["Our DFT code projects the states on free atoms' orbitals, made orthogonal by Löwdin's method, and our own script averages over energy, so counts and shares are approximate.", "A shell's centre is the mean energy of the middle 80% of its filled states, over all its element's atoms, and its marks are the means around their 10% and 90% points. Its count includes its share of the bonds, so a formally empty shell has one too.", "Energies are from the Fermi level, and states are counted down to −12 eV, or −17 for Sc 3d, Sn 5s and Sn 5p. A shell may have gaps between its marks, so its centre is a mean and needn't be a level. Weight in a distant band can pull a mark far out, and the centre too.", "Densities of states are of both spins, and are converged to about 5%, except beside narrow peaks and in dips. Those at the Fermi level are averaged over about 0.1 eV, so beside a steep edge they take in its tail.", "The rest of the states lies in shells that aren't named, such as most elements' outer s, or in no orbital, as between the atoms. Most metals' empty p shells aren't projected on, so their neighbours' counts and shares take in part of that weight.", "The d shell of Sc is wide enough to take in part of the neighbours' states, so its weight in the filled states and at the Fermi level can be too high.", "These states are calculated without spin–orbit coupling, which would split Sn 5p.", "The remaining notes are on the crystal's structure and ground state.", "r²SCAN puts the magnetic metals Cr, Fe and Co too low in energy beside many of their compounds, so one that has been made can seem unstable, most of all where that element is among its competing phases.", "r²SCAN can give a metal moments that are too large, or that the real one lacks, and can choose the wrong order."], "caution": "Some of these results are doubtful; see the notes after them.", "structure": {"cell": {"a": 6.293}, "sites": [["Sc", "4a", 0, 0, 0], ["Co", "4c", 0.25, 0.25, 0.25], ["Ru", "4d", 0.75, 0.75, 0.75], ["Sn", "4b", 0.5, 0.5, 0.5]], "relaxed_in": "r²SCAN", "starting_structure": "a calculated one from the Open Quantum Materials Database"}, "values": {"filled_shells": {"Sc 3d": {"electrons_per_atom": 1.9, "centre_eV": -2.6, "lower_mark_eV": -5.9, "upper_mark_eV": -0.9}, "Co 3d": {"electrons_per_atom": 7.9, "centre_eV": -2.17, "lower_mark_eV": -3.6, "upper_mark_eV": -1.3}, "Ru 4d": {"electrons_per_atom": 7.6, "centre_eV": -2.51, "lower_mark_eV": -4.6, "upper_mark_eV": -1.3}, "Sn 5s": {"electrons_per_atom": 1.3, "centre_eV": -8.89, "lower_mark_eV": -9.8, "upper_mark_eV": -5.1}, "Sn 5p": {"electrons_per_atom": 2.9, "centre_eV": -4.13, "lower_mark_eV": -5.7, "upper_mark_eV": -1.6}}, "states_at_the_fermi_level_per_eV_per_atom": 0.18, "mean_states_per_eV_per_atom_in_ranges_from_the_fermi_level": {"−1.5 to 0 eV": 0.68, "−0.3 to 0 eV": 0.055, "0 to 0.3 eV": 1.38, "0 to 1.5 eV": 0.66}, "shares_at_the_fermi_level_percent": {"Ru 4d": 34, "Co 3d": 34, "Sc 3d": 13, "Sn 5p": 12, "Sn 5s": 1, "the rest": 6}, "states_at_the_fermi_level_per_eV_per_atom_of_its_element": {"Sc 3d": 0.094, "Co 3d": 0.25, "Ru 4d": 0.25, "Sn 5s": 0.004, "Sn 5p": 0.084}}, "ground_state": {"method": "r²SCAN", "program": "our DFT code", "energy_above_hull_meV_per_atom": 63, "magnetic_order": "antiferromagnetic"}, "notes_on_the_results": {"notes": ["Averaged over about 0.1 eV, the curve that gives the ranges' means has 0.567 at its own Fermi level, so the figures at the Fermi level depend much on how the states are smeared and sampled.", "Within 1.5 eV of the Fermi level the density of states, per eV and atom and averaged over about 0.1 eV, is highest (2.08) at −1.40 eV. It stays above half of that from −2.73 to −1.07 eV, which reaches beyond those 1.5 eV. Within 1.5 eV of the Fermi level it is lowest (0.057) at −0.20 eV.", "The remaining notes are on the crystal's structure and ground state.", "A further run with spin–orbit coupling ended with markedly other moments than the ground state's, which may or may not be the coupling's doing."]}, "run_times": {"this_property": ["Our DFT code, r²SCAN single point with density of states, 2 runs (8 atoms, 9×9×9 k-mesh, 17×17×17 k-mesh for the density of states, spin-polarised): 58 to 90 s each on 16 vCPUs (AMD EPYC)."]}}